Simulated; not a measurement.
{"formula": "SrMg2Ga4", "space_group": "Immm", "property": "optical response and colour of a metal", "method": {"name": "r²SCAN", "program": "dft", "known_error": "In our tests on 21 metals, its reflectance near 633 nm missed the measured one by 4 percentage points in the median, but by 19 to 28 in copper, TiN and AuAl₂, and in an earlier test by 38 in VN."}, "notes": ["The spectrum is that of independent particles, without local fields or spin–orbit coupling. The free electrons' damping isn't calculated, but taken as 0.1 eV. The transitions between bands are smeared by 0.1 eV, and their lifetimes, which would smooth peaks and dips, are left out.", "A reflectance is a flat surface's at normal incidence, and the colour is that of its mirror reflection in daylight. They and ε are means over polarisations. The film is free-standing and has that mean ε, and the sunlight is AM1.5G. The sphere is far smaller than the wavelength, and a value for a range is a mean over photon energy. The dip is the lowest clear local minimum from 390 to 750 nm, and its place is only rough.", "The lowest plasmon is taken as the first energy at which ε₁ rises through zero with an ε₂ under 2, or under 5 if that zero is sharp. The strongest peak of energy loss can lie far higher. Over 8 eV ε₁ often grazes zero, so the plasmon can be many eV wide, and another zero could have counted. Its energy hasn't been tested against measurement."], "values": {"unscreened_plasma_energy_of_free_electrons_eV": 4.94, "least_unscreened_plasma_energy_over_polarisations_eV": 4.02, "polarisation_of_plasmon_and_onset": "along a", "lowest_plasmon_eV": 12.47, "interband_onset_eV": null, "reflectance_percent": {"450 nm": 53, "550 nm": 52, "633 nm": 50, "650 nm": 49}, "permittivity_at_633_nm": {"ε1": 4.5, "ε2": 19}, "dip_in_reflectance": {"wavelength_nm": 510, "reflectance_percent": 49}, "interband_ε2": {"0.5 eV": 32, "0.75 eV": 15, "1 eV": 14, "1.25 eV": 13, "1.5 eV": 14, "2 eV": 20, "3 eV": 17, "5 eV": 5.4}, "colour_CIELAB": {"L*": 77, "a*": 1, "b*": -1, "C*": 2}, "sunlight_absorbed_by_an_opaque_piece_percent": 44, "daylight_through_a_10_nm_film_percent": 23, "width_of_hyperbolic_range_eV": 0.0, "absorption_of_a_small_sphere_in_water_um2_per_um3": {"400 to 700 nm": 14, "700 to 1350 nm": 8.2}, "mean_interband_ε2_from_800_to_2500_nm": 16}, "structure": {"cell": {"a": 4.215, "b": 4.378, "c": 16.982}, "sites": [["Sr", "2a", 0, 0, 0], ["Mg", "4j", 0.5, 0, 0.186], ["Ga", "4i", 0, 0, 0.4247], ["Ga", "4j", 0.5, 0, 0.3463]], "relaxed_in": "r²SCAN", "starting_structure": "a calculated one from the Alexandria database"}, "ground_state": {"method": "r²SCAN", "program": "dft", "energy_above_hull_meV_per_atom": 45, "magnetic_order": "none"}, "notes_on_the_results": {"notes": ["The free electrons' plasma energy is 4.94 eV (5.6 along a, 5.1 along b and 4.0 along c). The plasmon is given for light polarised along a, where the crystal conducts best. That polarisation's ε₁ first rises through zero at 1.50 eV, but with an ε₂ of 18 that is too damped to count as a plasmon. The lowest zero that is sharp, or has little loss, is the plasmon at 12.47 eV.", "Up to 8 eV, the mean ε₂ of the transitions between bands has a local peak of 20 at 2.1 eV. For light polarised along a, the ε₂ of the transitions between bands is already over 1 at 0.3 eV, the lowest energy that is looked at, so no onset is given. A clear window, in which it stays under 1 just above the plasmon, is looked for only where the plasmon lies under 5 eV.", "At 633 nm, by axis, ε is 0.01 + 23i along a, 5.2 + 13i along b and 8.2 + 22i along c. Depending on the polarisation, it reflects 56% along a, 42% along b and 51% along c, a contrast of 14 points.", "The absorption of a small sphere of it in water has no strong, clear peak between 0.5 and 5 eV, but rises to 84 μm² per μm³ by 5 eV. The sphere's plasmon needs ε₁ near −3.5 and a small ε₂.", "From 1.96 eV to 3.20 eV, ε₁ is negative for one polarisation and positive for another, and that is the widest of several such stretches. But to count as hyperbolic it has to be larger in size than ε₂ in both, and no such range is 0.05 eV wide. Within that stretch it comes nearest at 2.82 eV, where ε is −3.2 + 19i along a, 2.3 + 13i along b and −4.5 + 25i along c."]}, "run_times": {"this_property": ["r²SCAN single point with independent-particle optics (7 atoms, 392 k-points, 196-point k-mesh for the optics, 93 bands, k·p interpolation between the k-points): 63 s on 4 vCPUs (AMD EPYC)."]}}